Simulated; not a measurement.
{"formula": "Y3Co2Ge3", "space_group": "Cmcm", "property": "magnetic moments under pressure", "method": {"name": "r²SCAN, from cells of slightly less and more volume with the shape and atoms relaxed, at 0 K", "program": "dft", "known_error": "In our tests of r²SCAN on three strongly magnetic metals, the net moment's fall with pressure was within 12% of the measured one in two of them, but three times too small in YFe₂, and in 29 crystals whose d ln m/d ln V was 1 or more, another meta-GGA found no magnetic order in half, and typically differed by a factor of two in the rest."}, "notes": ["The remaining notes are on the crystal's structure and ground state.", "r²SCAN puts the magnetic metals Cr, Fe and Co too low in energy beside many of their compounds, so one that has been made can seem unstable, most of all where that element is among its competing phases.", "r²SCAN can give a metal moments that are too large, or that the real one lacks, and can choose the wrong order."], "values": {"log_moment_slope_with_log_volume": 1.44, "hydrostatic_bulk_modulus_GPa": 97.4}, "structure": {"cell": {"a": 4.191, "b": 10.47, "c": 13.938}, "sites": [["Y", "4c", 0, 0.1367, 0.25], ["Y", "8f", 0, 0.4157, 0.1096], ["Co", "8f", 0, 0.29, 0.5867], ["Ge", "4c", 0, 0.8336, 0.25], ["Ge", "8f", 0, 0.122, 0.0411]], "relaxed_in": "r²SCAN", "starting_structure": "a calculated one from the Materials Cloud three-dimensional crystals database, as copied in the data set Massive Atomic Diversity"}, "ground_state": {"method": "r²SCAN", "program": "dft", "energy_above_hull_meV_per_atom": 11, "magnetic_order": "antiferromagnetic"}, "notes_on_the_results": {"notes": ["With 2% less and more volume (steps of 0.02 in ln V), and the shape and atoms relaxed, in the same magnetic order, the pressure changes by +2.04 and −1.86 GPa, which is a bulk modulus of 97.4 GPa. Each 1% of volume changes a by 0.26%, b by 0.39% and c by 0.34%.", "The integral of the spin density's size, which is 0.45 μB per atom, changes by −2.92% when squeezed and by +2.83% when stretched, so d ln m/d ln V is 1.44."]}, "run_times": {"this_property": ["r²SCAN relaxation in a fixed cell, 6 runs (32 atoms, 144 k-points, spin-polarised): from 1.8 min (3 steps) to 3.0 min (4 steps) on 16 vCPUs (AMD EPYC), summing to 14 min."]}}